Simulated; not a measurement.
{"formula": "TiPdPt6", "space_group": "P4/mmm", "property": "Bader charges", "method": {"name": "r²SCAN, with Bader's analysis of the density", "program": "our DFT code", "known_error": "In our tests on over 100 crystals, our DFT code's and VASP's mean charges of an element differed by 0.01 e in the median, and by about 0.3 e at most, in perchlorates, where our DFT code's match a calculation with all the electrons."}, "notes": ["A Bader charge is not an oxidation state: in a salt it's usually smaller, and in an alloy it also counts how the atoms share the space.", "Our own script averages the atoms' charges, and gives any maximum of the density on a bond between two like atoms of a non-metal or metalloid to those atoms.", "Electrons between the atoms, as in an electride, count as an atom's unless the density has a maximum there.", "The values leave out spin–orbit coupling."], "structure": {"cell": {"a": 5.56, "c": 3.905}, "sites": [["Ti", "1a", 0, 0, 0], ["Pd", "1c", 0.5, 0.5, 0], ["Pt", "2f", 0, 0.5, 0], ["Pt", "4k", 0.2457, 0.2457, 0.5]], "relaxed_in": "r²SCAN", "starting_structure": "a calculated one from the Alexandria database"}, "values": {"mean_charges_e": {"Ti": 1.71, "Pd": 0.12, "Pt": -0.31}, "mean_basin_volumes_Å3": {"Ti": 8.7, "Pd": 13.7, "Pt": 16.4}}, "ground_state": {"method": "r²SCAN", "program": "our DFT code", "energy_above_hull_meV_per_atom": 1, "magnetic_order": "none"}, "run_times": {"this_property": ["Our DFT code, r²SCAN single point with Bader charges (8 atoms, 784 k-points): 28 s on 4 vCPUs (AMD EPYC)."]}}